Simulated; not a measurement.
{"formula": "Gd5O4(SeO3)2Br3", "space_group": "C2/m", "property": "Bader charges", "method": {"name": "r²SCAN, with Bader's analysis of the density", "program": "our DFT code", "known_error": "In our tests on over 100 crystals, our DFT code's and VASP's mean charges of an element differed by 0.01 e in the median, and by about 0.3 e at most, in perchlorates, where our DFT code's match a calculation with all the electrons."}, "notes": ["Sites are numbered by element in the order of the structure's list, and are given only where an element's atoms differ by 0.05 e or more.", "A Bader charge is not an oxidation state: in a salt it's usually smaller, and in an alloy it also counts how the atoms share the space.", "Our own script averages the atoms' charges, and gives any maximum of the density on a bond between two like atoms of a non-metal or metalloid to those atoms.", "The remaining notes are on the crystal's structure and ground state.", "The gap in r²SCAN is typically 20 to 30% too narrow, by our tests.", "r²SCAN can choose the wrong magnetic order, or give one to a crystal that really has none."], "caution": "The crystal's structure or ground state is in some doubt; see the notes after the results.", "structure": {"cell": {"a": 12.444, "b": 5.506, "c": 10.126, "beta": 91.77}, "sites": [["Gd", "2a", 0, 0, 0], ["Gd", "4i", 0.2912, 0, 0.1014], ["Gd", "4i", 0.3925, 0, 0.7696], ["Se", "4i", 0.0835, 0, 0.6958], ["Br", "2d", 0, 0.5, 0.5], ["Br", "4i", 0.1796, 0, 0.3623], ["O", "4i", 0.2136, 0, 0.7403], ["O", "8j", 0.0466, 0.2363, 0.7998], ["O", "8j", 0.1463, 0.2533, 0.0579]], "relaxed_in": "r²SCAN", "starting_structure": "a calculated one from the Open Quantum Materials Database"}, "values": {"mean_charges_e": {"Gd": 2.17, "Se": 2.11, "Br": -0.73, "O": -1.29}, "charges_of_unlike_sites_e": {"Gd1": 2.21, "Gd2": 2.15, "Gd3": 2.17, "O1": -1.22, "O2": -1.24, "O3": -1.37}, "mean_basin_volumes_Å3": {"Gd": 14.9, "Se": 14.9, "Br": 35.4, "O": 13.6}}, "ground_state": {"method": "r²SCAN", "program": "our DFT code", "energy_above_hull_meV_per_atom": 0, "magnetic_order": "antiferromagnetic", "kind_of_order_is_decided_in_this_method": false}, "notes_on_the_results": {"notes": ["The remaining notes are on the crystal's structure and ground state.", "The magnetic order is undecided, since the lowest states are too close to rank with confidence."]}, "run_times": {"this_property": ["Our DFT code, r²SCAN single point with Bader charges (40 atoms, 60 k-points, spin-polarised): 2.0 min on 16 vCPUs (AMD EPYC)."]}}